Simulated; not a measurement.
{"formula": "Sc5Bi2As2", "space_group": "Cmce", "property": "plasma frequency and Fermi velocity", "method": {"name": "r²SCAN", "program": "The DFT code and BoltzTraP2 26.3.1", "known_error": "In our tests on 28 metals, its plasma frequencies missed the measured ones by 13% in the median and were mostly too high, most of all in the magnets Fe and FeSn, at 1.7 and 2.6 times the measured."}, "notes": ["BoltzTraP2 interpolated the bands from 1598 irreducible k-points. The sums over the Fermi surface are at 300 K, without spin–orbit coupling. The plasma frequency is Drude's, unscreened. All electrons are taken to have one mean free path λ, which isn't calculated. Correlations that make electrons heavier are left out.", "These are the figures of the magnetic order that is given, and can change much with that order."], "caution": "The crystal's structure or ground state is in some doubt; see the notes after the results.", "values": {"plasma_frequency_eV": 1.57, "rms_fermi_velocity_1e5_m_per_s": 1.9, "resistivity_times_mean_free_path_1e-16_ohm_m2": 40.4, "lowest_plasma_frequency_eV": 1.42, "highest_plasma_frequency_eV": 1.67, "resistivity_times_mean_free_path_along_best_axis_1e-16_ohm_m2": 37.3, "resistivity_times_mean_free_path_along_worst_axis_1e-16_ohm_m2": 46.7, "spin_polarisation_of_current_percent": 36}, "structure": {"cell": {"a": 14.328, "b": 7.566, "c": 7.567}, "sites": [["Sc", "4a", 0, 0, 0], ["Sc", "16g", 0.1204, 0.1506, 0.3448], ["Bi", "8d", 0.2043, 0, 0], ["As", "8f", 0, 0.1502, 0.6464]], "relaxed_in": "r²SCAN", "starting_structure": "a calculated one from the Alexandria database"}, "ground_state": {"method": "r²SCAN", "program": "dft", "energy_above_hull_meV_per_atom": 59, "magnetic_order": "ferromagnetic"}, "notes_on_the_results": {"notes": ["The plasma frequency is 1.67 eV along c, 1.62 along b and 1.42 along a, with a root mean square of 1.57.", "The resistivity times λ is 37.3 × 10⁻¹⁶ Ω m² along c, 38.3 along b and 46.7 along a, with a harmonic mean of 40.4.", "The mean plasma frequency is 1.30 eV for the majority spin and 0.89 eV for the minority spin, which add in squares. In these sums the two spins have 0.37 and 0.23 states per eV and atom, with root-mean-square velocities of 2.00 and 1.72 × 10⁵ m/s. With one relaxation time, the current's spin polarisation is 36%, in favour of the majority spin.", "The remaining notes are on the crystal's structure and ground state.", "DFT often gives a metal weak moments that the real one lacks, so this one's may not be real."]}, "run_times": {"this_property": ["r²SCAN single point with band energies, 12 runs (18 atoms, 240 k-points, spin-polarised): from 45 s (bands at 42 k-points) to 4.6 min (bands at 533 k-points) on 16 vCPUs, summing to 26 min.", "BoltzTraP2, band interpolation and Boltzmann transport, 5 runs (18 atoms): from 3 s (18 bands, 42 irreducible k-points) to 27 s (19 bands, 1,598 irreducible k-points) on 4 vCPUs (AMD EPYC), summing to 46 s.", "Together these used 7.0 vCPU-hours."]}}